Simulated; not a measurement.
{"formula": "Sr2Ni4SnGe3", "space_group": "P-4m2", "property": "optical response and colour of a metal", "method": {"name": "r²SCAN", "program": "dft", "known_error": "In our tests on 21 metals, its reflectance near 633 nm missed the measured one by 4 percentage points in the median, but by 19 to 28 in copper, TiN and AuAl₂, and in an earlier test by 38 in VN."}, "notes": ["The spectrum is that of independent particles, without local fields or spin–orbit coupling. The free electrons' damping isn't calculated, but taken as 0.1 eV. The transitions between bands are smeared by 0.1 eV, and their lifetimes, which would smooth peaks and dips, are left out.", "A reflectance is a flat surface's at normal incidence, and the colour is that of its mirror reflection in daylight. They and ε are means over polarisations. The film is free-standing and has that mean ε, and the sunlight is AM1.5G. The sphere is far smaller than the wavelength, and a value for a range is a mean over photon energy.", "The lowest plasmon is taken as the first energy at which ε₁ rises through zero with an ε₂ under 2, or under 5 if that zero is sharp. The strongest peak of energy loss can lie far higher. Over 8 eV ε₁ often grazes zero, so the plasmon can be many eV wide, and another zero could have counted. Its energy hasn't been tested against measurement."], "structure": {"cell": {"a": 4.249, "c": 9.992}, "sites": [["Sr", "2g", 0, 0.5, 0.2406], ["Ni", "1a", 0, 0, 0], ["Ni", "1b", 0.5, 0.5, 0], ["Ni", "2g", 0, 0.5, 0.6384], ["Sn", "1c", 0.5, 0.5, 0.5], ["Ge", "1d", 0, 0, 0.5], ["Ge", "2g", 0, 0.5, 0.8863]], "relaxed_in": "r²SCAN", "starting_structure": "a calculated one from the Alexandria database"}, "values": {"unscreened_plasma_energy_of_free_electrons_eV": 4.41, "least_unscreened_plasma_energy_over_polarisations_eV": 3.03, "polarisation_of_plasmon_and_onset": "across c", "lowest_plasmon_eV": 14.3, "interband_onset_eV": null, "reflectance_percent": {"450 nm": 39, "550 nm": 52, "633 nm": 60, "650 nm": 61}, "permittivity_at_633_nm": {"ε1": -6.8, "ε2": 11}, "interband_ε2": {"0.5 eV": 59, "0.75 eV": 57, "1 eV": 34, "1.25 eV": 24, "1.5 eV": 17, "2 eV": 10, "3 eV": 7.5, "5 eV": 6.4}, "plasmonic_quality_−ε1/ε2_at_633_nm": 0.63, "colour_CIELAB": {"L*": 77, "a*": 3, "b*": 14, "C*": 15}, "sunlight_absorbed_by_an_opaque_piece_percent": 39, "daylight_through_a_10_nm_film_percent": 43, "width_of_hyperbolic_range_eV": 0.0, "absorption_of_a_small_sphere_in_water_um2_per_um3": {"400 to 700 nm": 28, "700 to 1350 nm": 5.7}, "mean_interband_ε2_from_800_to_2500_nm": 38}, "ground_state": {"method": "r²SCAN", "program": "dft", "energy_above_hull_meV_per_atom": 64, "magnetic_order": "none"}, "notes_on_the_results": {"notes": ["The free electrons' plasma energy is 4.41 eV (5.0 across c and 3.0 along c). The plasmon is given for light polarised across c, where the crystal conducts best. That polarisation's ε₁ first rises through zero at 2.60 eV, but with an ε₂ of 8.9 that is too damped to count as a plasmon. The lowest zero that is sharp, or has little loss, is the plasmon at 14.30 eV.", "Up to 8 eV, the mean ε₂ of the transitions between bands has local peaks of 9.1 at 4.4 eV and 6.5 at 6.8 eV. For light polarised across c, the ε₂ of the transitions between bands is already over 1 at 0.3 eV, the lowest energy that is looked at, so no onset is given. A clear window, in which it stays under 1 just above the plasmon, is looked for only where the plasmon lies under 5 eV.", "At 633 nm, depending on the polarisation, it reflects 58% across c and 65% along c, a contrast of 6 points by the unrounded values.", "Between 0.5 and 5 eV, a small sphere of it in water absorbs with its most prominent peak at 3.24 eV, where its cross-section for each volume is 36 μm² per μm³ and ε is −0.03 + 7.6i for the polarisation that absorbs most. By 5 eV that cross-section has risen further, to 72. The sphere's plasmon needs ε₁ near −3.5 and a small ε₂.", "From 2.78 eV to 3.24 eV, ε₁ is negative for one polarisation and positive for another, and that is the widest of several such stretches. But to count as hyperbolic it has to be larger in size than ε₂ in both, and no such range is 0.05 eV wide. Within that stretch it comes nearest at 2.96 eV, where ε is −0.57 + 8.9i across c and 0.94 + 5.5i along c."]}, "run_times": {"this_property": ["r²SCAN single point with independent-particle optics (10 atoms, 294 k-points, 147-point k-mesh for the optics, 162 bands, k·p interpolation between the k-points): 2.3 min on 4 vCPUs (AMD EPYC)."]}}